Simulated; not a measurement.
{"formula": "RbMnAcBr6", "space_group": "P-31c", "property": "magnetocrystalline anisotropy and orbital moments", "method": {"name": "r²SCAN with spin–orbit coupling, in the projected form, by second variation", "program": "dft", "known_error": "On insulators with first-row d³ or high-spin d⁵ ions in our tests, it missed the measured anisotropy by up to 0.35 meV per magnetic atom. On eight of those in the DFT code, second variation missed by up to 0.13 meV, which was half of that crystal's measured value, and gave the wrong sign for one with a tiny anisotropy. r²SCAN has no unique form for spins that can tilt. On 60 random magnets with small cells, in the DFT code but with older PAW data and coarser k-meshes, the spin–orbit part in its multicollinear form, which we trust less, differed from the projected form's by a median of 21%, and had the other sign for 6. In the projected form, second variation came within 10% of self-consistent runs for 56 of the 58 of those that had both."}, "notes": ["These values belong to the calculated collinear order, which may well not be the real one, and another order would have others.", "Spin–orbit coupling is added to the collinear state by second variation. In r²SCAN the spin moments within atomic spheres are Mn ±4.53 μB. This calculation leaves out the U, so its moments and gap differ from the ground state's. Without spin–orbit coupling, and on a rough k-mesh, the gap is about 3.7 eV.", "With so heavy an element, second variation can be a third off a self-consistent result.", "The anisotropy is for 0 K, and includes the dipolar energy. We haven't tested the orbital moments against measurements.", "The remaining notes are on the crystal's structure and ground state.", "In our tests on five chlorides and bromides, the gap in r²SCAN with a U was up to 1.5 eV too narrow.", "r²SCAN+U+rVV10 can choose the wrong magnetic order, or give one to a crystal that really has none."], "caution": "Some of these results are doubtful; see the notes after them.", "values": {"anisotropy_constant_MJ_per_m3": -0.014, "anisotropy_energy_meV_per_magnetic_atom": -0.03, "easy_plane_at_right_angles_to": "c", "direction_is_clear_of_the_known_error": false, "orbital_moments_μB": {"spins along c": {"Mn": 0.012}, "spins along [1 −1 0]": {"Mn": 0.012}}}, "structure": {"cell": {"a": 7.493, "c": 14.023}, "sites": [["Rb", "2b", 0, 0, 0], ["Mn", "2c", "1/3", "2/3", 0.25], ["Ac", "2d", "2/3", "1/3", 0.25], ["Br", "12i", 0.0332, 0.3875, 0.1345]], "relaxed_in": "r²SCAN+U+rVV10 (U = 1.7 eV on Mn)", "starting_structure": "a calculated one from the Alexandria database"}, "ground_state": {"method": "r²SCAN+U+rVV10", "program": "dft", "energy_above_hull_meV_per_atom": 96, "magnetic_order": "antiferromagnetic", "kind_of_order_is_decided_in_this_method": false}, "notes_on_the_results": {"notes": ["In the calculated order, spins are parallel out to 7.49 Å, and opposed in all of the Mn–Mn pairs at 8.24 Å and in all at 11.14 Å. The real crystal's pattern can be another.", "The spins come out lying in the plane at right angles to c. Along c they cost 0.0302 meV per magnetic atom more, so K = −0.0142 MJ/m³. K is less than semilocal functionals usually miss by in an insulator, so which direction is easier isn't settled.", "In meV per magnetic atom, the energy along [1 −1 0] less that along c is made of −0.0052 from spin–orbit coupling in second variation and −0.0250 from the dipolar fields between the atoms (without a sample's shape). Half the change in each element's spin–orbit energy is Rb −0.0002, Mn −0.0078, Ac +0.0057, Br −0.0027. That splits what two elements cause together equally between them, and would add up to the first part if second order were exact.", "Orbital moments are means over a site's atoms, projected on orthogonalised (Löwdin) atomic orbitals, in second variation, and positive where parallel to the atom's spin.", "The dipolar part is summed over the spin density of the run without spin–orbit coupling. It leaves out each atom's field on itself, taking an atom to be all the points that lie nearest to it. With touching spheres as the atoms, it would be −0.0255 meV per magnetic atom, in place of −0.0250.", "In its projected form, r²SCAN sees the spin density only along the direction that is being tested, so a tilt of the spins away from that direction has no exchange field.", "The finest k-mesh has 144 points, with a smearing of 0.05 eV. The directions are compared by their free energies at that smearing. The PAW data and the cutoff, of 528 eV, are the defaults of the DFT code.", "The remaining notes are on the crystal's structure and ground state.", "The magnetic order is undecided, since the lowest states are too close to rank with confidence. The spins lie 7.5 Å or more apart and hardly couple, so they would be paramagnetic at all but the lowest temperatures.", "The gap depends on the order: in r²SCAN+U+rVV10 and on the same k-points, another state, with a net moment of 5.0 μB per formula unit, has a gap that is 0.11 eV narrower."]}, "run_times": {"this_property": ["r²SCAN single point (18 atoms, 18 k-points, spin-polarised): 14 s on 8 vCPUs (Intel Xeon).", "NumPy and SciPy, dipolar sum over the spin density: 15 s on 8 vCPUs (Intel Xeon).", "r²SCAN single point with force-theorem magnetic anisotropy, continued from the converged state, 2 runs (18 atoms, 18 k-points, spin-polarised): 37 s and 78 s (144-point k-mesh for the non-self-consistent bands) on 8 vCPUs (Intel Xeon).", "Together these used 19 vCPU-minutes."]}}